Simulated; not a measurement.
{"formula": "Nb2Pd4Pt", "space_group": "C2/m", "property": "electric field gradients and quadrupole couplings", "method": {"name": "r²SCAN", "program": "our DFT code", "known_error": "These runs use's own PAW data, which differ from the ground state's."}, "notes": ["The gradients are for atoms at rest. Vzz is the tensor's principal value of largest size. A coupling is the size of eQVzz/h, for the isotope's tabulated quadrupole moment Q (Stone, IAEA, INDC(NDS)-0833, 2021). A site's number counts its element's sites in the structure's order.", "Spin–orbit coupling is left out, which can move the gradients at and beside Pt. In our tests it moved some heavy elements' by next to nothing, and Bi's in Bi₂Se₃ by over half.", "We haven't compared a gradient at Pt with measurement, so the known error doesn't cover it."], "caution": "Some of these results are doubtful; see the notes after them.", "values": {"sites": {"Nb": {"Vzz_1e21_V_per_m2": 1.21, "asymmetry": 0.45, "isotope": "93Nb", "quadrupole_coupling_size_MHz": 9.39, "highest_NQR_line_MHz": 1.54}, "Pd1": {"Vzz_1e21_V_per_m2": 4.31, "asymmetry": 0.24, "isotope": "105Pd", "quadrupole_coupling_size_MHz": 68.8, "highest_NQR_line_MHz": 20.4}, "Pd2": {"Vzz_1e21_V_per_m2": -1.56, "asymmetry": 0.53, "isotope": "105Pd", "quadrupole_coupling_size_MHz": 24.9, "highest_NQR_line_MHz": 7.13}, "Pt": {"Vzz_1e21_V_per_m2": -22.3, "asymmetry": 0.01, "Vzz_axis": "at 87° to its shortest bond (to Nb)"}}}, "structure": {"cell": {"a": 9.003, "b": 3.832, "c": 6.35, "beta": 96.39}, "sites": [["Nb", "4i", 0.4233, 0, 0.2728], ["Pd", "4i", 0.1382, 0, 0.4304], ["Pd", "4i", 0.286, 0, 0.8569], ["Pt", "2a", 0, 0, 0]], "relaxed_in": "r²SCAN", "starting_structure": "a calculated one from the Alexandria database"}, "ground_state": {"method": "r²SCAN", "program": "our DFT code", "energy_above_hull_meV_per_atom": 63, "magnetic_order": "none"}, "notes_on_the_results": {"notes": ["By Löwdin's projections in our DFT code, Pt's d orbitals hold 8.97 electrons, and dxy + dx²−y² − (dxz + dyz)/2 − dz² is −0.12, with z along the axis of Vzz. These counts move charge from anions to cations, so they compare only between sites with like neighbours, and to about 0.03 electron. A positive imbalance makes Vzz more positive, but uneven p orbitals, which aren't counted, often outweigh it.", "The gradient at Pd1, Pd2 and Pt is what is left of large parts that cancel. In our repeats of gradients over 0.3 × 10²¹ V/m² that passed our other checks, our DFT code's and VASP's sizes differed by over a quarter at 3 of 36 sites of Pd.", "At Nb, Pd1 and Pd2, a coarser mesh of k-points may change the gradient by up to a quarter, or by 0.04 × 10²¹ V/m² where it is small."]}, "run_times": {"this_property": ["Our DFT code, r²SCAN single point with electric field gradients (7 atoms, 3,750 k-points): 96 s on 16 vCPUs (Intel Xeon).", "Our DFT code, r²SCAN single point with electric field gradients on a coarser k-mesh as a check (7 atoms, 1,920 k-points): 99 s on 4 vCPUs (Intel Xeon).", "Our DFT code, r²SCAN single point (7 atoms, 810 k-points): 51 s on 4 vCPUs (Intel Xeon).", "Together these used 36 vCPU-minutes."]}}